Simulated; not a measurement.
{"molecule": "InBr3(PMe3)", "what": "The cross section and rate for the ionisation of tribromo(trimethylphosphine)indium by electrons, with its polarisability, in the gas", "formula": "C3H9Br3InP", "ligands": {"PMe3": "trimethylphosphine"}, "about": "Each species is calculated as one molecule in vacuum, in its lowest form found. Molecules are chosen to fill series, and some have never been made.", "series": ["The ions of MBr3(PMe3), in the gas", "The ions of In(PMe3)X3, in the gas", "The ions of InBr3L (L neutral), in the gas"], "method": {"structure": "The lowest form found of the neutral, a singlet, from starts that the learned potential OrbMol-v2 proposed. It was relaxed in ωB97X-D3(BJ), in PySCF.", "cross_section": "The binary-encounter-Bethe (BEB) model of Kim and Rudd (Phys. Rev. A 50, 3954), a formula with no fitted constant, on the binding and kinetic energies of Hartree–Fock orbitals from PySCF 2.15.1. Those are in def2-TZVP. The level with the largest share (94%) of the orbital that ωB97X-D3(BJ)'s ion lacks is moved to ωB97M-V's vertical ionisation energy, as is any that lies above that, and the others keep Hartree–Fock's energies, which are often too deep. The rates depend strongly on those levels, so they're rougher than the peak. It's the total over all the ions that a collision gives, but leaves out excitation followed by autoionisation. Orbitals of like energies are listed together. Atoms beyond Ne have that basis uncontracted, and SBKJC core potentials, after Huo and Kim (Chem. Phys. Lett. 319, 576). Ionisation from those cores is left out.", "on_G₀W₀'s_levels": "The same sum, on ωB97X-D3(BJ)'s orbitals in that basis, with their binding energies from PySCF's G₀W₀ (density-fitted, by analytic continuation), and with no level moved. Each estimates a band of the photoelectron spectrum, without spin–orbit coupling, though beyond about 20 eV a real band often breaks up into satellites. Levels that DFT puts deeper than 40 eV only keep DFT's energies, and are marked so. A level's make-up is Löwdin's, in the free atoms' orbitals.", "dipole_and_polarisability": "ωB97M-V without its VV10 term, in PySCF, with all electrons in x2c-TZVPPall and diffuse functions. The polarisability is the electronic part alone, from the dipole in small static fields."}, "checks_against_measurements": ["On 13 measured peak cross sections of main-group molecules (etchants, CO2 and halides of Si, Ga, Ge and Sn), BEB on Hartree–Fock's levels is off by a mean of 1.54 Å² (20.6%), and it misses the limits that were set beforehand (20% in values, 50% in their differences, and 85% of those with the right sign). Its mean signed error is -9.8%, and its largest is 3.71 Å². Its differences between related molecules are 38% off, and 10 of the 11 that are clearly not zero have the right sign. On those 13, BEB on G₀W₀'s levels is off by 22.7%, and misses the limits too. On 7 more (alcohols, oxides of nitrogen and C2H2), which are too few to judge, the two are off by 12.5% and 20.6%, or 16.1% and 19.5% with a rough value for SiMe4.", "The rates, and the cross sections away from the peak, aren't checked.", "On 240 measured photoelectron bands up to 20 eV, of 50 small closed-shell molecules with no metal (matched in order), G₀W₀ is off by a mean of 0.24 eV (1.6%) and at most 1.0 eV, which passes the limit of 3% that was set beforehand. On 58 measured first bands of closed shells, many with heavy atoms, G₀W₀ is off by a mean of 0.15 eV (1.3%) and at most 0.5 eV, which passes the limit of 3% that was set beforehand. Radicals' aren't checked.", "On 16 measured polarisabilities (of hydrides, halides, three metallocenes and OsO4), ωB97M-V is off by a mean of 0.31 Å³ (3.6%), which passes the limit of 6% that was set beforehand, as do its trends. It had no case like this one, so this counts as unchecked."], "vertical_ionisation_energy_eV": {"ωB97M-V": 9.53, "PBE0-D3(BJ)": 9.08, "r²SCAN-D4": 8.83, "B2GP-PLYP-D3(BJ)": 9.34}, "Hartree–Fock_orbitals_[binding_eV,kinetic_eV,electrons]": [[10.3, 22.8, 2, "moved to the ionisation energy"], [10.7, 19.3, 6], [10.9, 18.4, 4], [12.0, 18.7, 6], [14.3, 29.1, 4], [14.9, 19.2, 2], [16.0, 27.7, 2], [16.5, 26.4, 4], [17.3, 24.2, 4], [17.9, 22.1, 2], [21.2, 23.4, 2], [26.8, 32.4, 8], [27.1, 24.9, 2], [28.9, 122.4, 4], [29.2, 91.1, 2], [29.4, 104.3, 4], [29.7, 41.7, 2], [98.4, 89.6, 6], [145.6, 59.7, 2], [306.8, 435.9, 6]], "BEB_cross_section_Å²": {"10 eV": 0.083, "12 eV": 1.36, "15 eV": 5.06, "20 eV": 11.3, "30 eV": 19.4, "50 eV": 25.8, "70 eV": 26.7, "100 eV": 25.5, "200 eV": 19.7, "500 eV": 11.4, "1000 eV": 6.9}, "its_peak": {"eV": 68, "Å²": 26.7}, "BEB_rate_coefficient_for_Maxwellian_electrons_m³_per_s": {"kT = 2 eV": {"value": 7.9e-16, "with_the_methods'_highest_and_lowest_ionisation_energies": [7.9e-16, 9e-16]}, "kT = 3 eV": {"value": 6.4e-15, "with_the_methods'_highest_and_lowest_ionisation_energies": [6.4e-15, 7e-15]}, "kT = 5 eV": {"value": 4.1e-14, "with_the_methods'_highest_and_lowest_ionisation_energies": [4.1e-14, 4.2e-14]}, "kT = 10 eV": {"value": 2e-13, "with_the_methods'_highest_and_lowest_ionisation_energies": [2e-13, 2e-13]}}, "on_G₀W₀'s_levels": {"G₀W₀_levels_[binding_eV,kinetic_eV,electrons,make-up]": [[9.7, 23.3, 2, "64% Br 4p, 22% P 3p"], [10.0, 18.4, 2, "100% Br 4p"], [10.1, 19.5, 8, "99% Br 4p"], [11.3, 19.2, 6, "74% Br 4p"], [13.4, 29.7, 4, "61% C 2p"], [14.0, 20.2, 2, "41% Br 4p, 28% In 5s"], [15.0, 28.4, 2, "60% C 2p, 38% H 1s"], [15.5, 26.9, 4, "60% C 2p, 35% H 1s"], [16.2, 24.4, 4, "58% C 2p, 28% H 1s"], [16.6, 22.0, 2, "51% C 2p, 25% H 1s"], [19.2, 24.9, 2, "35% C 2p, 24% P 3s"], [22.8, 51.6, 4, "57% Br 4s, 31% In 4d"], [23.3, 51.8, 2, "56% Br 4s, 33% In 4d"], [23.8, 35.6, 4, "49% C 2s, 33% H 1s"], [24.7, 120.2, 4, "99% In 4d"], [24.9, 80.2, 6, "65% In 4d, 30% Br 4s"], [25.7, 25.9, 2, "38% C 2s, 26% P 3s"], [85.9, 89.8, 6, "100% In 4p", "DFT's"], [129.0, 60.4, 2, "99% In 4s", "DFT's"], [280.8, 435.5, 6, "99% C 1s", "DFT's"]], "BEB_cross_section_Å²": {"10 eV": 0.0555, "12 eV": 2.33, "15 eV": 6.61, "20 eV": 13.7, "30 eV": 22.8, "50 eV": 29.3, "70 eV": 30.0, "100 eV": 28.4, "200 eV": 21.9, "500 eV": 12.6, "1000 eV": 7.58}, "its_peak": {"eV": 65, "Å²": 30.1}, "BEB_rate_coefficient_for_Maxwellian_electrons_m³_per_s": {"kT = 2 eV": 1.1e-15, "kT = 3 eV": 8.5e-15, "kT = 5 eV": 5e-14, "kT = 10 eV": 2.4e-13}, "agreement": "Its first level, at 9.71 eV, is 1% above ωB97M-V's vertical ionisation energy without its spin–orbit shift. Its peak is 13% above that on Hartree–Fock's levels, and its rate at kT = 3 eV is 32% above theirs."}, "in_ωB97M-V": {"dipole_moment_D": 8.2, "mean_polarisability_Å³": 24.8}, "atoms_in_ωB97X-D3(BJ)_Å": "In 0.000 0.000 0.000; Br 2.296 0.737 -0.533; Br -1.311 -0.951 -1.866; Br -0.331 -1.040 2.216; C -2.921 1.992 0.749; P -1.177 2.219 0.336; C -0.438 3.180 1.675; C -1.115 3.248 -1.148; H -3.427 2.958 0.894; H -3.408 1.436 -0.065; H -2.992 1.393 1.668; H 0.621 3.364 1.438; H -0.959 4.139 1.815; H -0.488 2.591 2.603; H -1.587 2.701 -1.978; H -1.633 4.206 -0.992; H -0.063 3.432 -1.409", "run_times": ["ωB97X-D3(BJ) relaxations of a neutral species, with its vibrations, and its single points in four functionals and with spin–orbit coupling, and its ions at that structure, its Hartree–Fock orbitals and its dipole in small fields, in PySCF (17 atoms): 1,046 s on 16 vCPUs (AMD EPYC).", "ωB97X-D3(BJ) single points of a neutral and its cation, with the neutral's Hartree–Fock orbitals and G0W0 levels, in PySCF (17 atoms): 519 s on 16 vCPUs (Intel Xeon)."]}